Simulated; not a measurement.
{"formula": "Hf5Co4", "space_group": "C2/m", "property": "plasma frequency and Fermi velocity", "method": {"name": "r²SCAN", "program": "The DFT code and BoltzTraP2 26.3.1", "known_error": "In our tests on 28 metals, its plasma frequencies missed the measured ones by 13% in the median and were mostly too high, most of all in the magnets Fe and FeSn, at 1.7 and 2.6 times the measured."}, "notes": ["BoltzTraP2 interpolated the bands from 1024 irreducible k-points. The sums over the Fermi surface are at 300 K, without spin–orbit coupling. The plasma frequency is Drude's, unscreened. All electrons are taken to have one mean free path λ, which isn't calculated. Correlations that make electrons heavier are left out.", "The remaining notes are on the crystal's structure and ground state.", "r²SCAN puts the magnetic metals Cr, Fe and Co too low in energy beside many of their compounds, so one that has been made can seem unstable, most of all where that element is among its competing phases."], "values": {"plasma_frequency_eV": 3.09, "rms_fermi_velocity_1e5_m_per_s": 2.86, "resistivity_times_mean_free_path_1e-16_ohm_m2": 15.7, "lowest_plasma_frequency_eV": 2.57, "highest_plasma_frequency_eV": 3.7, "resistivity_times_mean_free_path_along_best_axis_1e-16_ohm_m2": 11.7, "resistivity_times_mean_free_path_along_worst_axis_1e-16_ohm_m2": 20.7}, "structure": {"cell": {"a": 9.278, "b": 4.095, "c": 8.416, "beta": 111.58}, "sites": [["Hf", "2a", 0, 0, 0], ["Hf", "4i", 0.1126, 0, 0.4004], ["Hf", "4i", 0.2445, 0, 0.8207], ["Co", "4i", 0.3811, 0, 0.3822], ["Co", "4i", 0.4494, 0, 0.1457]], "relaxed_in": "r²SCAN", "starting_structure": "a calculated one from the Alexandria database"}, "ground_state": {"method": "r²SCAN", "program": "dft", "energy_above_hull_meV_per_atom": 176, "magnetic_order": "none"}, "notes_on_the_results": {"notes": ["The plasma frequency is 3.70 eV along b, 2.88 at 11° from [10−1] and 2.57 at 17° from [101], with a root mean square of 3.09. On their own k-mesh, these sums have 0.74 states per eV and atom at the Fermi level.", "The resistivity times λ is 11.7 × 10⁻¹⁶ Ω m² along b, 17.2 at 11° from a and 20.7 at 11° from the normal to the ab plane, with a harmonic mean of 15.7."]}, "run_times": {"this_property": ["r²SCAN single point with band energies, 5 runs (9 atoms, 288 k-points): from 11 s (bands at 148 k-points) to 61 s (bands at 404 k-points) on 16 vCPUs, summing to 2.6 min.", "BoltzTraP2, band interpolation and Boltzmann transport, 3 runs (9 atoms, 7 bands): from 3 s (148 irreducible k-points) to 9 s (1,024 irreducible k-points) on 4 vCPUs (AMD EPYC), summing to 16 s.", "Together these used 42 vCPU-minutes."]}}